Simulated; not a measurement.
{"formula": "Tl2ReI2Br4", "space_group": "C2/m", "property": "magnetic ordering temperature, exchange couplings and magnons", "method": {"name": "r²SCAN+rVV10 fit to collinear orders' energies, with a classical Monte Carlo", "program": "The DFT code and UppASD 6.0.2", "known_error": "On insulators in our tests, it came within a quarter of the measured ordering temperature for 8 of 17, and was mostly too high."}, "notes": ["The couplings are from the energies of collinear orders, with the relaxed crystal held. 12 runs were made, in cells of up to 36 atoms. The k-meshes have 8 to 18 points.", "The magnons are from linear spin-wave theory without anisotropy.", "The Curie–Weiss temperature is much rougher than an ordering temperature, and can have the wrong sign where couplings compete.", "A coupling's neighbours are the number of such pairs that an atom of its first site has, on average.", "With the same couplings, quantum spins S would have mean-field and Curie–Weiss temperatures (S + 1)/S times as large as these classical ones.", "The values leave out spin–orbit coupling.", "The remaining notes are on the crystal's structure and ground state.", "The crystal's structure is within 0.1 Å of space group I4/m.", "Without a U, the gap in r²SCAN+rVV10 of a compound with moments on an open d shell can be several times too narrow.", "With spin–orbit coupling a gap in r²SCAN+rVV10 is usually too narrow, so it needn't be nearer the real one than the gap without.", "The magnetic orders were compared without spin–orbit coupling, which is strong on Re, and can change which is lowest.", "r²SCAN+rVV10 can choose the wrong magnetic order, or give one to a crystal that really has none."], "caution": "Some of these results are doubtful; see the notes after them.", "structure": {"cell": {"a": 10.194, "b": 11.176, "c": 7.198, "beta": 135.12}, "sites": [["Tl", "4h", 0, 0.2496, 0.5], ["Re", "2a", 0, 0, 0], ["I", "4g", 0, 0.2443, 0], ["Br", "4i", 0.1901, 0, 0.4834], ["Br", "4i", 0.2927, 0, 0.1037]], "relaxed_in": "r²SCAN+rVV10", "starting_structure": "a calculated one from the Alexandria database"}, "values": {"neel_temperature_K": 24, "mean_field_temperature_K": 45, "curie_weiss_temperature_K": -92, "model_keeps_the_order": true, "magnon_bandwidth_meV": 12, "fastest_magnon_speed_km_per_s": 9.1, "slowest_magnon_speed_km_per_s": 1.2, "mean_spins_with_what_they_induce_μB": {"Re": 3.0}, "chief_couplings": [{"pair": "Re–Re", "distance_Å": 7.2, "neighbours": 2, "spins": "opposed", "J_meV": -2.9}, {"pair": "Re–Re", "distance_Å": 7.2, "neighbours": 2, "spins": "opposed", "J_meV": -2.84}, {"pair": "Re–Re", "distance_Å": 7.56, "neighbours": 4, "spins": "opposed", "J_meV": -1.57}, {"pair": "Re–Re", "distance_Å": 7.56, "neighbours": 4, "spins": "parallel", "J_meV": -1.51}]}, "ground_state": {"method": "r²SCAN+rVV10", "program": "dft", "energy_above_hull_meV_per_atom": 1, "magnetic_order": "antiferromagnetic"}, "notes_on_the_results": {"notes": ["They are fitted to E = −Σ J e·e over pairs of unit vectors, so a positive J favours parallel spins. There are 4 couplings, out to 7.6 Å, which take in those of longer bonds. The fit misses the energies by 0.25 meV per spin, where those energies span 18 meV per spin. So large a misfit could hide weak couplings that matter, so the results are rough.", "All of one atom's couplings add up to: Re +11.7 meV. In such a sum each counts as positive where it favours this order. In the model, parallel spins lie 18 meV per spin above this order, with the structure held.", "In the model this order is stable against every small turn, so no spiral, canting or other order lies lower.", "In one direction its order has next to no stiffness, since its layers or chains are hardly coupled or since couplings cancel, and a lone layer or chain of such spins never quite orders. So the Monte Carlo's figure is only an estimate: the temperature at which the order spreads across the finite sample that was simulated, or across one of its layers. Whether and where the real crystal orders would depend on its anisotropy and on quantum fluctuations, which are left out. Couplings that oppose this order cancel 34% of those that favour it. The Monte Carlo's figure is sensitive to errors in that share."]}, "run_times": {"this_property": ["r²SCAN+rVV10 single point, 12 runs (spin-polarised): from 9 s (18 atoms, 18 k-points) to 38 s (36 atoms, 8 k-points) on 16 vCPUs (Intel Xeon), summing to 4.2 min.", "UppASD, classical Heisenberg Monte Carlo temperature scan with the model's ground state and spin waves (2 spins and 12 couplings per cell, supercells of some thousands of spins): 17 s on 16 vCPUs (Intel Xeon).", "Together these used 72 vCPU-minutes."]}}